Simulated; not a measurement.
{"formula": "TlCdBr2Cl", "space_group": "P4/mmm", "property": "effective masses", "method": {"name": "r²SCAN+rVV10 without spin–orbit coupling or phonons, as the bare bands' conductivity masses, averaged over each edge's carriers at 300 K", "program": "The DFT code and BoltzTraP2 26.3.1", "known_error": "In our tests against HSE06 with spin–orbit coupling, r²SCAN's mean masses were 8% off for the electrons of 12 semiconductors and 13% off for the holes of nine, which were mostly too light."}, "notes": ["A carrier's mass is the harmonic mean over directions.", "The distance to the next band is the least at one k-point, among the states within 0.1 eV of the edge.", "Spin–orbit coupling on its heavy atoms can change the masses markedly.", "The remaining notes are on the crystal's structure and ground state.", "Without spin–orbit coupling, the gap in r²SCAN+rVV10 of a halide of Tl or Pb is typically about 10% too narrow."], "values": {"electron_mass_mₑ": 0.23, "electron_masses_by_direction_mₑ": {"in the ab plane": 0.22, "along c": 0.26}, "electron_density_of_states_mass_mₑ": 0.23, "effective_density_of_conduction_states_at_300_K_per_cm3": 2.8e+18, "conduction_bottom_at": "Γ", "distance_to_the_next_conduction_band_eV": 3.91, "hole_mass_mₑ": 0.72, "hole_masses_by_direction_mₑ": {"in the ab plane": 0.49, "along c": 15}, "hole_density_of_states_mass_mₑ": 2.0, "effective_density_of_valence_states_at_300_K_per_cm3": 6.9e+19, "valence_top_at": "A", "distance_to_the_next_valence_band_eV": 0.1}, "structure": {"cell": {"a": 5.442, "c": 5.101}, "sites": [["Tl", "1a", 0, 0, 0], ["Cd", "1d", 0.5, 0.5, 0.5], ["Br", "2e", 0, 0.5, 0.5], ["Cl", "1c", 0.5, 0.5, 0]], "relaxed_in": "r²SCAN+rVV10", "starting_structure": "a calculated one from the Alexandria database"}, "ground_state": {"method": "r²SCAN+rVV10", "program": "dft", "energy_above_hull_meV_per_atom": 80, "magnetic_order": "none"}, "run_times": {"this_property": ["r²SCAN+rVV10 single point with band energies, 3 runs (5 atoms, 54 k-points): from 10 s (bands at 142 k-points) to 13 s (bands at 48 k-points) on 4 vCPUs (Intel Xeon), summing to 35 s.", "r²SCAN+rVV10 single point with band energies, 3 runs (5 atoms, 54 k-points): from 4 s (bands at 245 k-points) to 8 s (bands at 320 k-points) on 16 vCPUs (Intel Xeon), summing to 19 s.", "BoltzTraP2, band interpolation and Boltzmann transport (5 atoms, 6 bands, 557 irreducible k-points): 17 s on 4 vCPUs (Intel Xeon).", "Together these used 8.5 vCPU-minutes."]}}